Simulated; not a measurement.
{"formula": "Ca2(O2)F2", "space_group": "C2/m", "property": "band gap", "method": {"name": "HSE06, without phonons or spin–orbit coupling, but for the values that name the coupling", "program": "dft"}, "notes": ["HSE06's band edges were sought on its k-mesh, at points where the ground state's bands lie at or near their edges, and where its own levels pointed to a narrower gap. So a place that symmetry doesn't fix is usually taken from those bands, and is only rough.", "Coordinates of k are in the reciprocal axes of the conventional cell."], "structure": {"cell": {"a": 6.399, "b": 3.93, "c": 6.289, "beta": 97.87}, "sites": [["Ca", "4i", 0.2046, 0, 0.254], ["O", "4i", 0.4294, 0, 0.5849], ["F", "4i", 0.1573, 0, 0.8716]], "relaxed_in": "r²SCAN", "starting_structure": "a calculated one from the Open Quantum Materials Database"}, "values": {"band_gap_eV": 5.81, "gap_type": "indirect", "valence_top_at": "zone-boundary point k = (1, 0, 0)", "conduction_bottom_at": "near k = (0.16, 0, −0.4)", "least_direct_gap_eV": 6.29, "least_direct_gap_at": "near k = (0.49, 0, −0.3)", "band_gap_with_spin_orbit_eV": 5.81}, "ground_state": {"method": "r²SCAN", "program": "dft", "energy_above_hull_meV_per_atom": 5, "band_gap_eV": 4.23, "magnetic_order": "none"}, "notes_on_the_results": {"notes": ["Spin–orbit coupling doesn't change the gap in r²SCAN on this structure, and so is taken not to change HSE06's."], "on_the_method": {"known_error": "In our tests on crystals other than halides to which it gave 4 to 6 eV, HSE06 missed 14 measured band gaps by 0.4 eV on average, nearly always too narrow, and 28 edges of absorption by as much, either way."}}, "run_times": {"this_property": ["HSE06 single point with band energies (6 atoms, 64 k-points, bands at 6 k-points): 7 s on 16 vCPUs (AMD EPYC).", "r²SCAN+SOC single point with band energies (6 atoms, 108 k-points, with a search for the band edges over many further k-points): 7 s on 16 vCPUs (AMD EPYC).", "Together these used 3.7 vCPU-minutes.", "Of these, the runs added for a study of the band edges with spin–orbit coupling (methods run: r²SCAN+SOC) used 1.9 vCPU-minutes.", "A calculation may also rest on runs that weren't added for it."]}}